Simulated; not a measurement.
{"formula": "Zr4PdAu", "space_group": "Cmmm", "property": "relaxed structure and formation energy", "method": {"name": "r²SCAN", "program": "our DFT code", "known_error": "On alloys and other crystals with few anions or none in our tests, it missed measured formation enthalpies by 0.05 eV per atom and volumes by 1.5% on average. Its competing phases and elements may have used any of our builds. Put on one zero, their energies agreed within 0.13 meV per atom in nine of ten, but about one magnetic run in fifty ended in another state."}, "notes": ["The values with spin–orbit coupling rest on a further run, with no atom moved. All the others leave it out. In our tests on six compounds, our DFT code and VASP differed by 0.01 eV per atom on average in the coupling's effect on the formation energy.", "The hull is built from a list of measured and predicted phases of these elements, in the same method. Most of those were relaxed by a learned potential and then loosely by DFT, which in a few left the potential's cell as it was.", "In our tests the cohesive energies of 22 transition metals missed by 0.4 eV per atom on average, and a compound carries its elements' errors in proportion.", "The states at the Fermi level are averaged over about 0.1 eV.", "A label such as Zr1 counts that element's sites, in the structure's order.", "The formation energy is relative to ω-Zr (lower in r²SCAN than its usual form), fcc Pd (ferromagnetic in r²SCAN, unlike the real metal; the moments lower that metal by about 10 meV per Pd atom) and fcc Au."], "caution": "Some of these results are doubtful; see the notes after them.", "structure": {"cell": {"a": 4.608, "b": 11.658, "c": 4.605}, "sites": [["Zr", "4i", 0, 0.341, 0], ["Zr", "4j", 0, 0.1585, 0.5], ["Pd", "2a", 0, 0, 0], ["Au", "2c", 0.5, 0, 0.5]], "relaxed_in": "r²SCAN", "before_relaxation": {"source": "a calculated one from the Open Quantum Materials Database", "space_group": "Cmmm", "cell": {"a": 4.651, "b": 11.532, "c": 4.653}, "sites": [["Zr", "4i", 0, 0.3405, 0], ["Zr", "4j", 0, 0.1588, 0.5], ["Pd", "2a", 0, 0, 0], ["Au", "2c", 0.5, 0, 0.5]]}}, "values": {"formation_energy_eV_per_atom": -0.467, "energy_above_hull_meV_per_atom": 10, "cohesive_energy_eV_per_atom": 5.51, "band_gap_eV": 0.0, "states_at_fermi_level_per_eV_per_atom": 0.53, "unenhanced_sommerfeld_coefficient_mJ_per_K2_per_mol_of_atoms": 1.24, "density_g_per_cm3": 8.97, "volume_Å3_per_atom": 20.62, "magnetic_order": "none", "formation_energy_with_spin_orbit_eV_per_atom": -0.477, "band_gap_with_spin_orbit_eV": 0.0, "states_at_fermi_level_with_spin_orbit_per_eV_per_atom": 0.57, "dimensions_of_bonding": 3, "is_polar": false, "nearest_neighbours_Å": {"Zr–Au": 2.95, "Zr–Pd": 2.95}, "neighbours": {"Zr1": "2 Au at 2.96 Å, 2 Pd at 2.96 Å and 9 Zr (8 at 3.13 to 3.26 and 1 at 3.71 Å)", "Zr2": "2 Pd at 2.95 Å, 2 Au at 2.95 Å and 9 Zr (4 at 3.14, 4 at 3.26 and 1 at 3.70 Å)", "Pd": "8 Zr (4 at 2.95 and 4 at 2.96 Å) and 4 Au at 3.26 Å [cuboctahedron]", "Au": "8 Zr (4 at 2.95 and 4 at 2.96 Å) and 4 Pd at 3.26 Å [cuboctahedron]"}, "lowest_mixture_of_other_formulas": [{"formula": "Zr3Au", "space_group": "Pm-3n", "share_of_atoms": 0.667, "formation_energy_eV_per_atom": -0.375, "structure_is_from": "the Materials Project"}, {"formula": "ZrPd", "space_group": "Cmcm", "share_of_atoms": 0.333, "formation_energy_eV_per_atom": -0.68, "structure_is_from": "the Materials Project"}], "energy_above_that_mixture_meV_per_atom": 10}, "notes_on_the_results": {"notes": ["DFT reaches this structure both by itself and after a learned potential has taken the relaxation's first steps. No distortion of lower symmetry was looked for, except any that an order of spins or orbitals brings, so the crystal may be unstable against one.", "Another structure of this formula, one from OQMD in space group P4/mmm, lies 5 meV per atom below the crystal. That structure has a formation energy of −0.472 eV per atom and 20.6 Å³ per atom, and is listed with 6 atoms in its primitive cell. On its own mesh of k-points, that structure's gap is zero in r²SCAN.", "No lower state came from starting with parallel spins."]}, "run_times": {"relaxation_and_ground_state": ["The learned potential PET-MAD, first guess at the structure, which DFT may not use (6 atoms): 12 s on 4 vCPUs (AMD EPYC).", "Our DFT code, r²SCAN single point, 6 runs (6 atoms): from 8 s (256 k-points, light settings) to 19 s (864 k-points) on 4 vCPUs (AMD EPYC), summing to 81 s.", "Our DFT code, r²SCAN relaxation, 3 runs (6 atoms): from 10 s (120 k-points, 4 steps) to 27 s (320 k-points, 8 steps) on 4 vCPUs (AMD EPYC), summing to 56 s.", "Our DFT code, r²SCAN single point with band energies (6 atoms, 420 k-points, bands at 268 k-points): 11 s on 16 vCPUs (AMD EPYC).", "Our DFT code, r²SCAN single point with density of states (6 atoms, 192 k-points, 1,536-point k-mesh for the density of states): 14 s on 4 vCPUs (AMD EPYC).", "Our DFT code, r²SCAN+SOC single point with density of states (6 atoms, 192 k-points, 1,536-point k-mesh for the density of states): 19 s on 16 vCPUs (AMD EPYC).", "Together these used 19 vCPU-minutes."]}}